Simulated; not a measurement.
{"formula": "CuTa2O6", "space_group": "C2/m", "property": "refractive index and optical absorption", "method": {"name": "r²SCAN by independent particles, moved to HSE06's gap, without excitons, local fields, phonons or spin–orbit coupling", "program": "dft", "known_error": "We have no test on magnets, and in our tests on 54 other crystals with direct gaps over 1.2 eV, it missed the refractive index measured below the gap by 3% on average."}, "notes": ["The onsets share the error of HSE06's gap. In our tests on nine magnetic oxides of copper, HSE06's gap was always wider than the measured one, by 1.4 eV on average.", "The remaining notes are on the crystal's structure and ground state.", "r²SCAN can choose the wrong magnetic order, or give one to a crystal that really has none."], "caution": "Some of these results are doubtful; see the notes after them.", "values": {"refractive_index_at_long_wavelengths": 2.02, "electronic_permittivity": 4.09, "refractive_index_at_589_nm": 2.06, "refractive_index_at_589_nm_by_polarisation": {"along b": 1.99, "at 11° from c": 2.05, "at 35° from a": 2.15}, "birefringence_at_long_wavelengths": 0.152, "birefringence_at_589_nm": 0.16, "abbe_number": 34, "onset_of_direct_absorption_at_1_per_μm_eV": 3.93, "onset_above_band_gap_eV": 0.21, "onset_of_direct_absorption_at_10_per_μm_eV": 4.35, "direct_absorption_at_589_nm_per_μm": 0, "efficiency_of_an_ideal_solar_cell_0.5_μm_thick_by_direct_absorption_percent": 0.2}, "structure": {"cell": {"a": 9.785, "b": 3.788, "c": 6.379, "beta": 113.74}, "sites": [["Cu", "2a", 0, 0, 0], ["Ta", "4i", 0.1834, 0, 0.6498], ["O", "4i", 0.0108, 0, 0.7111], ["O", "4i", 0.3035, 0, 0.4293], ["O", "4i", 0.3451, 0, 0.9163]], "relaxed_in": "r²SCAN", "starting_structure": "a calculated one from the Open Quantum Materials Database"}, "ground_state": {"method": "r²SCAN", "program": "dft", "energy_above_hull_meV_per_atom": 86, "magnetic_order": "antiferromagnetic"}, "notes_on_the_results": {"notes": ["Every transition is moved up by 2.52 eV, which makes the least direct gap 3.79 eV, as in HSE06. The band gap in HSE06 is 3.72 eV, and without phonons nothing is absorbed between the two.", "The transition across r²SCAN's least direct gap is forbidden or nearly so: its Kane energy 2|p|²/m is under 0.01 eV. No transition at that point up to 3.0 eV higher has a mean Kane energy of 1 eV.", "Some polarisation reaches 1 per μm at 3.80 eV, and at 4.33 eV all of them do, a spread of 0.53 eV. The first polarisation lies at 35° from c and the last at 56° from a, 23° apart. In between, the strongest absorption falls back to 0.35 per μm, at 4.30 eV.", "Up to 11 eV, the mean ε₂, smoothed by 0.1 eV, has peaks of 1.8 at 4.4 eV, 1.7 at 5.3 eV and 6.2 at 9.0 eV.", "The shift exceeds the gap that it corrects, so the strength of the absorption near the edge is uncertain. Where that absorption is strong, the index is uncertain too, even at long wavelengths. In a magnet one shift for all transitions is crude, and those within an ion's own shell, which colour many such crystals, are missing.", "The remaining notes are on the crystal's structure and ground state.", "Another structure of this formula, one from OQMD in space group Pmmm, lies 83 meV per atom below the crystal.", "Another structure of this formula, one from the Materials Project in space group P4_2/mnm, lies 45 meV per atom below the crystal.", "Without a U, the gap in r²SCAN of a compound with moments on an open d shell can be several times too narrow."]}, "run_times": {"this_property": ["HSE06 single point with band energies (18 atoms, 36 k-points, bands at 5 k-points, spin-polarised): 42 s on 16 vCPUs (AMD EPYC).", "r²SCAN single point with independent-particle optics (18 atoms, 200 k-points, 151 bands, k·p interpolation between the k-points, spin-polarised): 71 s on 16 vCPUs (AMD EPYC).", "r²SCAN single point with independent-particle optics (18 atoms, 200 k-points, 1 k-point for the optics, 43 empty bands, spin-polarised): 29 s on 16 vCPUs (AMD EPYC).", "Together these used 38 vCPU-minutes."]}}